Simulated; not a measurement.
{"formula": "Ba5Sr4In4", "space_group": "I4/m", "property": "plasma frequency and Fermi velocity", "method": {"name": "r²SCAN", "program": "The DFT code and BoltzTraP2 26.3.1", "known_error": "In our tests on 28 metals, its plasma frequencies missed the measured ones by 13% in the median and were mostly too high, most of all in the magnets Fe and FeSn, at 1.7 and 2.6 times the measured."}, "notes": ["BoltzTraP2 interpolated the bands from 3082 irreducible k-points. The sums over the Fermi surface are at 300 K, without spin–orbit coupling. The plasma frequency is Drude's, unscreened. All electrons are taken to have one mean free path λ, which isn't calculated. Correlations that make electrons heavier are left out.", "These are the figures of the magnetic order that is given, and can change much with that order."], "caution": "The crystal's structure or ground state is in some doubt; see the notes after the results.", "structure": {"cell": {"a": 13.822, "c": 5.928}, "sites": [["Ba", "2a", 0, 0, 0], ["Ba", "8h", 0.1149, 0.3733, 0], ["Sr", "8h", 0.3143, 0.6095, 0], ["In", "8h", 0.1042, 0.7627, 0]], "relaxed_in": "r²SCAN", "starting_structure": "a calculated one, made by putting other elements into a structure from the Materials Project or the Crystallography Open Database and relaxing it with the learned potential PET-OMat"}, "values": {"plasma_frequency_eV": 1.46, "rms_fermi_velocity_1e5_m_per_s": 1.95, "resistivity_times_mean_free_path_1e-16_ohm_m2": 48.6, "lowest_plasma_frequency_eV": 1.43, "highest_plasma_frequency_eV": 1.53, "resistivity_times_mean_free_path_along_best_axis_1e-16_ohm_m2": 43.1, "resistivity_times_mean_free_path_along_worst_axis_1e-16_ohm_m2": 51.9, "spin_polarisation_of_current_percent": 6}, "ground_state": {"method": "r²SCAN", "program": "dft", "energy_above_hull_meV_per_atom": 21, "magnetic_order": "ferromagnetic", "kind_of_order_is_decided_in_this_method": false}, "notes_on_the_results": {"notes": ["The plasma frequency is 1.43 eV in the ab plane and 1.53 along c, with a root mean square of 1.46.", "The resistivity times λ is 51.9 × 10⁻¹⁶ Ω m² in the ab plane and 43.1 along c, with a harmonic mean of 48.6.", "The mean plasma frequency is 1.07 eV for the majority spin and 1.01 eV for the minority spin, which add in squares. In these sums the two spins have 0.55 and 0.39 states per eV and atom, with root-mean-square velocities of 1.86 and 2.07 × 10⁵ m/s. With one relaxation time, the current's spin polarisation is 6%, in favour of the majority spin.", "The remaining notes are on the crystal's structure and ground state.", "The magnetic order is undecided, since a rougher run with opposed spins, which are slight within the atomic spheres, ended near or below parallel spins and wasn't followed up. DFT often gives a metal weak moments that the real one lacks, so this one's may not be real."]}, "run_times": {"this_property": ["r²SCAN single point with band energies, 14 runs (13 atoms, 160 k-points, spin-polarised): from 40 s (bands at 28 k-points) to 3.3 min (bands at 1,027 k-points) on 16 vCPUs (AMD EPYC), summing to 24 min.", "BoltzTraP2, band interpolation and Boltzmann transport, 6 runs (13 atoms): from 3 s (17 bands, 28 irreducible k-points) to 92 s (18 bands, 3,082 irreducible k-points) on 4 vCPUs (AMD EPYC), summing to 2.0 min.", "Together these used 6.6 vCPU-hours."]}}